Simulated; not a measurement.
{"formula": "CoTaTe4", "space_group": "Pmn2_1", "property": "relaxed structure and formation energy", "method": {"name": "r²SCAN+rVV10", "program": "dft", "known_error": "On layered crystals in our tests, it missed measured formation enthalpies by 0.08 eV per atom and volumes by 1.9% on average. Its competing phases and elements may have used any of our builds. Put on one zero, their energies agreed within 0.13 meV per atom in nine of ten, but about one magnetic run in fifty ended in another state."}, "notes": ["A learned potential took the relaxation's first steps, and DFT finished it. No distortion of lower symmetry was looked for, except any that an order of spins or orbitals brings, so the crystal may be unstable against one.", "The values with spin–orbit coupling rest on a further run, with no atom moved. All the others leave it out.", "The hull is built from a list of measured and predicted phases of these elements, in the same method. Most of those were relaxed by a learned potential and then loosely by DFT, which in a few left the potential's cell as it was.", "In our tests the cohesive energies of 22 transition metals missed by 0.4 eV per atom on average, and a compound carries its elements' errors in proportion.", "The states at the Fermi level are averaged over about 0.1 eV.", "A label such as Co1 counts that element's sites, in the structure's order.", "The formation energy is relative to ferromagnetic fcc Co (lower in r²SCAN+rVV10 than its usual form), bcc Ta and trigonal Te.", "Our list of phases has no other structure of this formula, so none was compared."], "structure": {"cell": {"a": 3.69, "b": 12.499, "c": 13.281}, "sites": [["Co", "2a", 0, 0.0358, 0], ["Co", "2a", 0, 0.2447, 0.4902], ["Ta", "2a", 0, 0.5589, 1.0004], ["Ta", "2a", 0, 0.7641, 0.4925], ["Te", "2a", 0, 0.0601, 0.4036], ["Te", "2a", 0, 0.1711, 0.852], ["Te", "2a", 0, 0.3561, 0.1093], ["Te", "2a", 0, 0.3785, 0.6409], ["Te", "2a", 0, 0.5616, 0.3857], ["Te", "2a", 0, 0.7056, 0.858], ["Te", "2a", 0, 0.8515, 0.0859], ["Te", "2a", 0, 0.9141, 0.6323]], "relaxed_in": "r²SCAN+rVV10", "before_relaxation": {"source": "a guess, made by putting other elements into another crystal's structure, and relaxing or resizing it with learned potentials", "space_group": "Pmn2_1", "cell": {"a": 3.708, "b": 12.513, "c": 13.844}, "sites": [["Co", "2a", 0, 0.0325, 0], ["Co", "2a", 0, 0.2481, 0.491], ["Ta", "2a", 0, 0.5516, 0.9968], ["Ta", "2a", 0, 0.7672, 0.4932], ["Te", "2a", 0, 0.0625, 0.4069], ["Te", "2a", 0, 0.1698, 0.8582], ["Te", "2a", 0, 0.3501, 0.1061], ["Te", "2a", 0, 0.386, 0.6317], ["Te", "2a", 0, 0.566, 0.3853], ["Te", "2a", 0, 0.7046, 0.8658], ["Te", "2a", 0, 0.8471, 0.0841], ["Te", "2a", 0, 0.9197, 0.625]]}}, "values": {"formation_energy_eV_per_atom": -0.301, "energy_above_hull_meV_per_atom": 9, "cohesive_energy_eV_per_atom": 4.19, "band_gap_eV": 0.0, "states_at_fermi_level_per_eV_per_atom": 0.14, "unenhanced_sommerfeld_coefficient_mJ_per_K2_per_mol_of_atoms": 0.33, "density_g_per_cm3": 8.14, "volume_Å3_per_atom": 25.52, "magnetic_order": "none", "formation_energy_with_spin_orbit_eV_per_atom": -0.298, "band_gap_with_spin_orbit_eV": 0.0, "states_at_fermi_level_with_spin_orbit_per_eV_per_atom": 0.13, "dimensions_of_bonding": 2, "is_polar": true, "nearest_neighbours_Å": {"Co–Te": 2.54, "Ta–Te": 2.63}, "neighbours": {"Co1 and Co2": "6 Te at 2.54 to 2.62 Å and 2 Ta at 3.07 to 3.11 Å [CoTe₆ octahedron, angles 78 to 111°]", "Ta1 and Ta2": "6 Te at 2.63 to 2.92 Å, 2 Co at 3.07 to 3.11 Å and 2 Ta at 3.69 Å [TaTe₆ octahedron, uneven bonds, angles 79 to 107°; 1 more Te at 3.83 to 3.88 Å]", "Te1 and Te7": "3 Co at 2.54 to 2.58 Å", "Te2 and Te4": "1 Co at 2.59 to 2.61 Å and 2 Ta at 2.74 to 2.75 Å", "Te3 and Te5": "3 Ta at 2.83 to 2.92 Å", "Te6 and Te8": "2 Co at 2.62 Å and 1 Ta at 2.63 to 2.64 Å"}, "shortest_distances_of_other_pairs_Å": {"Co–Co": 3.69}, "lowest_mixture_of_other_formulas": [{"formula": "CoTe2", "space_group": "Pnnm", "share_of_atoms": 0.5, "formation_energy_eV_per_atom": -0.192, "structure_is_from": "the Materials Project"}, {"formula": "TaTe2", "space_group": "C2/m", "share_of_atoms": 0.5, "formation_energy_eV_per_atom": -0.428, "structure_is_from": "the Materials Project"}], "energy_above_that_mixture_meV_per_atom": 9}, "notes_on_the_results": {"notes": ["Through its 6 Te, each Co shares edges with 4 Co and 2 Ta. Through its 6 Te, each Ta shares edges with 2 Co and 4 Ta.", "The strongest bonds, judged by their lengths, form layers, and the shortest contact between those is Te–Te at 3.81 Å.", "No lower state came from starting with parallel or opposed spins.", "It has no gap, as the valence and conduction bands overlap, by at least 0.23 eV.", "With spin–orbit coupling it has no gap, as the valence and conduction bands overlap by at least 0.19 eV. Without it there is none, as they overlap by at least 0.23 eV. The two overlaps come from different k-points, so a change in them needn't all be the coupling's."]}, "run_times": {"relaxation_and_ground_state": ["The learned potential PET-OMat, first guess at the structure, which DFT may not use (24 atoms): 14 s on 4 vCPUs (AMD EPYC).", "r²SCAN+rVV10 single point, 18 runs: from 18 s (24 atoms, 72 k-points, light settings) to 5.9 min (48 atoms, 36 k-points, spin-polarised, light settings) on 16 vCPUs, summing to 22 min.", "r²SCAN+rVV10 relaxation, 7 runs: from 64 s (24 atoms, 90 k-points, 5 steps) to 7.8 min (48 atoms, 45 k-points, spin-polarised, 11 steps) on 16 vCPUs (AMD EPYC), summing to 23 min.", "r²SCAN+rVV10 single point (24 atoms, 48 k-points, spin-polarised, light settings): 8.3 min on 16 vCPUs (AMD EPYC).", "r²SCAN+rVV10 single point with band energies, 3 runs (24 atoms, 108 k-points): from 39 s (bands at 7 k-points) to 1.8 min (bands at 94 k-points) on 16 vCPUs (AMD EPYC), summing to 3.1 min.", "r²SCAN+rVV10 single point with density of states (24 atoms, 32 k-points, 256-point k-mesh for the density of states): 97 s on 16 vCPUs (AMD EPYC).", "r²SCAN+rVV10+SOC single point with density of states (24 atoms, 32 k-points, 256-point k-mesh for the density of states): 1.8 min on 16 vCPUs (AMD EPYC).", "r²SCAN+rVV10+SOC single point with band energies (24 atoms, 32 k-points, bands at 14 k-points): 90 s on 16 vCPUs (AMD EPYC).", "Together these used 16 vCPU-hours."]}}